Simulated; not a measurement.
{"formula": "Ca3Rh2P2", "space_group": "Pbcm", "property": "plasma frequency and Fermi velocity", "method": {"name": "r²SCAN", "program": "The DFT code and BoltzTraP2 26.3.1", "known_error": "In our tests on 28 metals, its plasma frequencies missed the measured ones by 13% in the median and were mostly too high, most of all in the magnets Fe and FeSn, at 1.7 and 2.6 times the measured."}, "notes": ["BoltzTraP2 interpolated the bands from 8832 irreducible k-points. The sums over the Fermi surface are at 300 K, without spin–orbit coupling. The plasma frequency is Drude's, unscreened. All electrons are taken to have one mean free path λ, which isn't calculated. Correlations that make electrons heavier are left out."], "structure": {"cell": {"a": 5.536, "b": 7.746, "c": 12.935}, "sites": [["Ca", "4d", 0.134, 0.2404, 0.25], ["Ca", "8e", 0.3724, 0.6188, 0.6058], ["Rh", "8e", 0.1329, 0.5198, 0.0858], ["P", "4c", 0.0826, 0.25, 0], ["P", "4d", 0.345, 0.5908, 0.25]], "relaxed_in": "r²SCAN", "starting_structure": "a calculated one from the Alexandria database"}, "values": {"plasma_frequency_eV": 2.47, "rms_fermi_velocity_1e5_m_per_s": 4.53, "resistivity_times_mean_free_path_1e-16_ohm_m2": 38.4, "lowest_plasma_frequency_eV": 0.81, "highest_plasma_frequency_eV": 3.69, "resistivity_times_mean_free_path_along_best_axis_1e-16_ohm_m2": 18.6, "resistivity_times_mean_free_path_along_worst_axis_1e-16_ohm_m2": 286}, "ground_state": {"method": "r²SCAN", "program": "dft", "energy_above_hull_meV_per_atom": 0, "magnetic_order": "none"}, "notes_on_the_results": {"notes": ["The plasma frequency is 3.69 eV along b, 2.03 along c and 0.81 along a, with a root mean square of 2.47. On their own k-mesh, these sums have 0.23 states per eV and atom at the Fermi level.", "The resistivity times λ is 18.6 × 10⁻¹⁶ Ω m² along b, 48.0 along c and 286 along a, with a harmonic mean of 38.4."]}, "run_times": {"this_property": ["r²SCAN single point with band energies, 29 runs (28 atoms, 105 k-points): from 31 s (bands at 32 k-points) to 5.0 min (bands at 736 k-points) on 16 vCPUs, summing to 63 min.", "BoltzTraP2, band interpolation and Boltzmann transport, 5 runs (28 atoms, 7 bands): from 3 s (32 irreducible k-points) to 11 s (1,188 irreducible k-points) on 4 vCPUs (AMD EPYC), summing to 26 s.", "BoltzTraP2, band interpolation and Boltzmann transport, 2 runs (28 atoms, 7 bands): 35 s (3,196 irreducible k-points) and 4.6 min (8,832 irreducible k-points) on 32 vCPUs (AMD EPYC).", "Together these used 20 vCPU-hours."]}}